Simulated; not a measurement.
{"formula": "RbTlIrF6", "space_group": "P-31c", "property": "refractive index and optical absorption", "method": {"name": "r²SCAN by independent particles, moved to HSE06's gap, without excitons, local fields, phonons or spin–orbit coupling", "program": "dft", "known_error": "We have no test on magnets, and in our tests on 54 other crystals with direct gaps over 1.2 eV, it missed the refractive index measured below the gap by 3% on average."}, "notes": ["Spin–orbit coupling, which is left out, may change the gap and this spectrum.", "The onsets share the error of HSE06's gap. In our one test on a magnet of a 4d or 5d metal HSE06's gap was about 2 eV wider than the measured one, and in 44 magnetic insulators of 3d metals it missed by 0.7 eV on average.", "The remaining notes are on the crystal's structure and ground state.", "With spin–orbit coupling a gap in r²SCAN is usually too narrow, so it needn't be nearer the real one than the gap without.", "The magnetic orders were compared without spin–orbit coupling, which is strong on Ir, and can change which is lowest.", "r²SCAN can choose the wrong magnetic order, or give one to a crystal that really has none."], "caution": "Some of these results are doubtful; see the notes after them.", "values": {"refractive_index_at_long_wavelengths": 1.69, "electronic_permittivity": 2.86, "refractive_index_at_589_nm": 1.85, "refractive_index_at_589_nm_by_polarisation": {"across c": 1.9, "along c": 1.76}, "birefringence_at_long_wavelengths": 0.034, "birefringence_at_589_nm": 0.204, "abbe_number": null, "onset_of_direct_absorption_at_1_per_μm_eV": 2.14, "onset_above_band_gap_eV": 0.04, "onset_of_direct_absorption_at_10_per_μm_eV": 3.24, "direct_absorption_at_589_nm_per_μm": 0, "efficiency_of_an_ideal_solar_cell_0.5_μm_thick_by_direct_absorption_percent": 6.9}, "structure": {"cell": {"a": 6.789, "c": 8.007}, "sites": [["Rb", "2c", "1/3", "2/3", 0.25], ["Tl", "2b", 0, 0, 0], ["Ir", "2d", "2/3", "1/3", 0.25], ["F", "12i", 0.0974, 0.4235, 0.6163]], "relaxed_in": "r²SCAN", "starting_structure": "a calculated one from the Alexandria database"}, "ground_state": {"method": "r²SCAN", "program": "dft", "energy_above_hull_meV_per_atom": 44, "magnetic_order": "antiferromagnetic", "kind_of_order_is_decided_in_this_method": false}, "notes_on_the_results": {"notes": ["Every transition is moved up by 1.56 eV, which makes the least direct gap 2.14 eV, as in HSE06. The band gap in HSE06 is 2.10 eV, and without phonons nothing is absorbed between the two.", "The transition across r²SCAN's least direct gap, at M, is forbidden or nearly so: its Kane energy 2|p|²/m is under 0.01 eV. No transition at that point up to 3.0 eV higher has a mean Kane energy of 1 eV.", "Some polarisation reaches 1 per μm at 2.14 eV, and at 2.43 eV all of them do, a spread of 0.29 eV. By axis, it is first reached at 2.14 eV across c and 2.15 eV along c. In between, the strongest absorption falls back to 0.00 per μm, at 2.34 eV.", "Up to 9 eV, the mean ε₂, smoothed by 0.1 eV, has peaks of 0.28 at 3.2 eV, 0.86 at 4.6 eV, 2.1 at 6.2 eV and 1.8 at 7.2 eV.", "The mean index doesn't rise from 656 nm to 486, where it is 1.74 and 1.61, so it has no Abbe number.", "Sunlight (AM1.5G) offers 12.5 mA/cm² above the band gap of 2.10 eV, of which a film 500 nm thick on a mirror, with no reflection at its front, absorbs 4.3. With only the radiative loss of a perfect absorber with that gap, a film's efficiency would be 6.9%. That is as uncertain as the absorption near the edge.", "The shift exceeds the gap that it corrects, so the strength of the absorption near the edge is uncertain. Where that absorption is strong, the index is uncertain too, even at long wavelengths. In a magnet one shift for all transitions is crude, and those within an ion's own shell, which colour many such crystals, are missing. Its magnetic order, with its orbitals, has less symmetry than the given structure, and so adds to any difference between polarisations. Domains, or warmth, would average that part out. With Tl, spin–orbit coupling could lower the edge by anything from almost nothing to about 1.2 eV, and no value from this spectrum is corrected for that. If p, d or f levels of Tl and Ir form a band edge, spin–orbit coupling mixes them, which can brighten a weak or forbidden transition, though not one that parity forbids, and can shrink the spread between polarisations.", "The order of its spins splits polarisations that the given structure makes alike, so the spread of the onsets is unsure, and the birefringence may owe something to that order.", "The remaining notes are on the crystal's structure and ground state.", "The magnetic order is undecided, since the lowest states are too close to rank with confidence.", "A distortion to a lower symmetry strains the crystal by up to 0.7% and shifts atoms by up to 0.06 Å, which is averaged out in the structure that is given.", "Without a U, the gap in r²SCAN of a compound with moments on an open d shell can be several times too narrow."]}, "run_times": {"this_property": ["HSE06 single point with band energies (18 atoms, 3×3×3 k-mesh, bands at 7 k-points, spin-polarised): 55 s on 16 vCPUs (AMD EPYC).", "r²SCAN single point with independent-particle optics (18 atoms, 144 k-points, 72-point k-mesh for the optics, 155 bands, k·p interpolation between the k-points, spin-polarised): 2.5 min on 16 vCPUs (Intel Xeon).", "r²SCAN single point with independent-particle optics (18 atoms, 144 k-points, 1 k-point for the optics, 35 empty bands, spin-polarised): 1.7 min on 16 vCPUs (Intel Xeon).", "Together these used 82 vCPU-minutes."]}}